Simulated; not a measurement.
{"formula": "FeNi3", "space_group": "Pmmn", "property": "Bader charges", "method": {"name": "r²SCAN, with Bader's analysis of the density", "program": "our DFT code", "known_error": "In our tests on over 100 crystals, our DFT code's and VASP's mean charges of an element differed by 0.01 e in the median, and by about 0.3 e at most, in perchlorates, where our DFT code's match a calculation with all the electrons."}, "notes": ["A Bader charge is not an oxidation state: in a salt it's usually smaller, and in an alloy it also counts how the atoms share the space.", "Our own script averages the atoms' charges, and gives any maximum of the density on a bond between two like atoms of a non-metal or metalloid to those atoms.", "Electrons between the atoms, as in an electride, count as an atom's unless the density has a maximum there.", "The remaining notes are on the crystal's structure and ground state.", "r²SCAN puts the magnetic metals Cr, Fe and Co too low in energy beside many of their compounds, so one that has been made can seem unstable, most of all where that element is among its competing phases.", "r²SCAN can give a metal moments that are too large, or that the real one lacks, and can choose the wrong order."], "structure": {"origin_choice": 2, "cell": {"a": 4.033, "b": 4.986, "c": 4.31}, "sites": [["Fe", "2a", 0.25, 0.25, 0.1676], ["Ni", "2b", 0.25, 0.75, 0.1732], ["Ni", "4e", 0.25, 0.0033, 0.668]], "relaxed_in": "r²SCAN", "starting_structure": "a calculated one from the Alexandria database"}, "values": {"mean_charges_e": {"Fe": 0.5, "Ni": -0.17}, "mean_basin_volumes_Å3": {"Fe": 10.1, "Ni": 11.1}}, "ground_state": {"method": "r²SCAN", "program": "our DFT code", "energy_above_hull_meV_per_atom": 37, "magnetic_order": "ferromagnetic"}, "notes_on_the_results": {"notes": ["The remaining notes are on the crystal's structure and ground state.", "The crystal lies 37 meV per atom above another structure of this formula, a measured one (COD 9013941) in space group Pm-3m."]}, "run_times": {"this_property": ["Our DFT code, r²SCAN single point with Bader charges (8 atoms, 1,008 k-points, spin-polarised): 31 s on 16 vCPUs (AMD EPYC)."]}}